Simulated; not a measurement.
{"formula": "InAlIrO6", "space_group": "P-31c", "property": "effective masses", "method": {"name": "r²SCAN without spin–orbit coupling or phonons, as the bare bands' conductivity masses, averaged over each edge's carriers at 300 K", "program": "The DFT code and BoltzTraP2 26.3.1"}, "notes": ["A carrier's mass is the harmonic mean over directions.", "The distance to the next band is the least at one k-point, among the states within 0.1 eV of the edge.", "The masses are averaged over magnetic domains.", "Spin–orbit coupling on its heavy atoms can change the masses markedly.", "The moments are held in their order, which a real crystal may have lost at 300 K. Another order, even of nearly the same energy, can halve or double a heavy mass.", "The remaining notes are on the crystal's structure and ground state.", "The magnetic orders were compared without spin–orbit coupling, which is strong on Ir, and can change which is lowest.", "r²SCAN can choose the wrong magnetic order, or give one to a crystal that really has none."], "caution": "Some of these results are doubtful; see the notes after them.", "structure": {"cell": {"a": 4.991, "c": 9.112}, "sites": [["In", "2b", 0, 0, 0], ["Al", "2c", "1/3", "2/3", 0.25], ["Ir", "2d", "2/3", "1/3", 0.25], ["O", "12i", 0.0054, 0.3606, 0.1373]], "relaxed_in": "r²SCAN", "starting_structure": "a calculated one from the Alexandria database"}, "values": {"electron_mass_mₑ": 3.3, "electron_masses_by_direction_mₑ": {"in the ab plane": 3.3, "along c": 3.3}, "electron_density_of_states_mass_mₑ": 5.5, "effective_density_of_conduction_states_at_300_K_per_cm3": 3.2e+20, "distance_to_the_next_conduction_band_of_its_spin_eV": 0.0, "hole_mass_mₑ": 3.5, "hole_masses_by_direction_mₑ": {"in the ab plane": 4.2, "along c": 2.6}, "hole_density_of_states_mass_mₑ": 4.9, "effective_density_of_valence_states_at_300_K_per_cm3": 2.7e+20, "distance_to_the_next_valence_band_of_its_spin_eV": 0.0}, "ground_state": {"method": "r²SCAN", "program": "dft", "energy_above_hull_meV_per_atom": 42, "magnetic_order": "antiferromagnetic", "kind_of_order_is_decided_in_this_method": false}, "notes_on_the_results": {"notes": ["Two bands of one spin meet at the conduction bottom, to within 5 meV.", "The gap of these bands, 0.59 eV, is well under HSE06's, 1.74, but HSE06 can overstate the gaps of such compounds, so either may be the nearer.", "The real crystal may be a metal, without these band edges.", "The magnetic cell is twice as large as the crystal's primitive cell. That folds the bands, so the next band can be the same one, brought from another wavevector.", "The remaining notes are on the crystal's structure and ground state.", "The magnetic order is undecided, since the states that were compared may fill their orbitals differently.", "Without a U, the gap in r²SCAN of a compound with moments on an open d shell can be several times too narrow."], "on_the_method": {"known_error": "We have no test on magnets or on bands as narrow as its electrons' and holes', whose masses depend strongly on the functional, and whose real carriers often hop as small polarons."}}, "run_times": {"this_property": ["r²SCAN single point with band energies, 6 runs (36 atoms, 96 k-points, spin-polarised): from 20 s (bands at 2 k-points) to 2.5 min (bands at 320 k-points) on 16 vCPUs (AMD EPYC), summing to 9.3 min.", "BoltzTraP2, band interpolation and Boltzmann transport (36 atoms, 22 bands, 551 irreducible k-points): 11 s on 4 vCPUs (AMD EPYC).", "Together these used 2.5 vCPU-hours."]}}